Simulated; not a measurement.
{"formula": "SrMgAl", "space_group": "Imma", "property": "Bader charges", "method": {"name": "r²SCAN, with Bader's analysis of the density", "program": "our DFT code", "known_error": "In our tests on over 100 crystals, our DFT code's and VASP's mean charges of an element differed by 0.01 e in the median, and by about 0.3 e at most, in perchlorates, where our DFT code's match a calculation with all the electrons."}, "notes": ["A Bader charge is not an oxidation state: in a salt it's usually smaller, and in an alloy it also counts how the atoms share the space.", "Our own script averages the atoms' charges, and gives any maximum of the density on a bond between two like atoms of a non-metal or metalloid to those atoms.", "Electrons between the atoms, as in an electride, count as an atom's unless the density has a maximum there."], "caution": "Some of these results are doubtful; see the notes after them.", "structure": {"cell": {"a": 6.167, "b": 6.121, "c": 8.571}, "sites": [["Sr", "4e", 0, 0.25, 0.6193], ["Mg", "4a", 0, 0, 0], ["Al", "4c", 0.25, 0.25, 0.25]], "relaxed_in": "r²SCAN", "starting_structure": "a calculated one from the Alexandria database"}, "values": {"mean_charges_e": {"Sr": 1.2, "Mg": null, "Al": -1.86}, "mean_basin_volumes_Å3": {"Sr": 22.0, "Mg": 15.7, "Al": 42.0}, "electrons_outside_the_atoms_per_formula_unit": null}, "ground_state": {"method": "r²SCAN", "program": "our DFT code", "energy_above_hull_meV_per_atom": 35, "magnetic_order": "none"}, "notes_on_the_results": {"notes": ["The density has maxima away from the nuclei, whose 0.10 electrons per formula unit belong to no atom.", "Some are so faint that a small change of the density could remove them. Mg has +0.76 e with them and about +0.66 without, so its charge is not settled."]}, "run_times": {"this_property": ["Our DFT code, r²SCAN single point with Bader charges (6 atoms, 8×8×8 k-mesh): 15 s on 4 vCPUs (AMD EPYC)."]}}